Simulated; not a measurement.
{"formula": "PbGdAuTe3", "space_group": "Cmcm", "property": "Bader charges", "method": {"name": "r²SCAN+rVV10, with Bader's analysis of the density", "program": "our DFT code", "known_error": "In our tests on over 100 crystals, our DFT code's and VASP's mean charges of an element differed by 0.01 e in the median, and by about 0.3 e at most, in perchlorates, where our DFT code's match a calculation with all the electrons."}, "notes": ["Sites are numbered by element in the order of the structure's list, and are given only where an element's atoms differ by 0.05 e or more.", "A Bader charge is not an oxidation state: in a salt it's usually smaller, and in an alloy it also counts how the atoms share the space.", "Our own script averages the atoms' charges, and gives any maximum of the density on a bond between two like atoms of a non-metal or metalloid to those atoms.", "The values leave out spin–orbit coupling.", "The remaining notes are on the crystal's structure and ground state.", "Without spin–orbit coupling, the gap in r²SCAN+rVV10 of a compound of Pb, Bi or Po can be far wider than the real one, as it is in PbTe and Bi₂Te₃.", "With spin–orbit coupling a gap in r²SCAN+rVV10 is usually too narrow, so it needn't be nearer the real one than the gap without.", "r²SCAN+rVV10 can choose the wrong magnetic order, or give one to a crystal that really has none."], "caution": "The crystal's structure or ground state is in some doubt; see the notes after the results.", "values": {"mean_charges_e": {"Pb": 0.86, "Gd": 1.72, "Au": -0.46, "Te": -0.71}, "charges_of_unlike_sites_e": {"Te1": -0.64, "Te2": -0.74}, "mean_basin_volumes_Å3": {"Pb": 26.6, "Gd": 18.3, "Au": 25.1, "Te": 36.0}}, "structure": {"cell": {"a": 4.306, "b": 14.718, "c": 11.225}, "sites": [["Pb", "4c", 0, 0.2276, 0.25], ["Gd", "4a", 0, 0, 0], ["Au", "4c", 0, 0.5303, 0.25], ["Te", "4c", 0, 0.9073, 0.25], ["Te", "8f", 0, 0.353, 0.5568]], "relaxed_in": "r²SCAN+rVV10", "starting_structure": "a calculated one from the Open Quantum Materials Database"}, "ground_state": {"method": "r²SCAN+rVV10", "program": "our DFT code", "energy_above_hull_meV_per_atom": 34, "magnetic_order": "antiferromagnetic", "kind_of_order_is_decided_in_this_method": false}, "notes_on_the_results": {"notes": ["The remaining notes are on the crystal's structure and ground state.", "The magnetic order is undecided, since the lowest states are too close to rank with confidence.", "The gap depends on the order: in r²SCAN+rVV10 and on the same k-points, another state, with a net moment of 7.0 μB per formula unit, has a gap that is 0.11 eV narrower."]}, "run_times": {"this_property": ["Our DFT code, r²SCAN+rVV10 single point with Bader charges (24 atoms, 60 k-points, spin-polarised): 2.3 min on 16 vCPUs (Intel Xeon)."]}}